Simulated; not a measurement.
{"formula": "Ba2Au4ZnSn3", "space_group": "P-4m2", "property": "optical response and colour of a metal", "method": {"name": "r²SCAN", "program": "dft", "known_error": "In our tests on 21 metals, its reflectance near 633 nm missed the measured one by 4 percentage points in the median, but by 19 to 28 in copper, TiN and AuAl₂, and in an earlier test by 38 in VN."}, "notes": ["The spectrum is that of independent particles, without local fields or spin–orbit coupling. The free electrons' damping isn't calculated, but taken as 0.1 eV. The transitions between bands are smeared by 0.1 eV, and their lifetimes, which would smooth peaks and dips, are left out.", "A reflectance is a flat surface's at normal incidence, and the colour is that of its mirror reflection in daylight. They and ε are means over polarisations. The film is free-standing and has that mean ε, and the sunlight is AM1.5G. The sphere is far smaller than the wavelength, and a value for a range is a mean over photon energy.", "r²SCAN puts the filled d bands of Au too high, so any transitions from them begin too low, in a true metal by some tenths of an eV.", "The lowest plasmon is taken as the first energy at which ε₁ rises through zero with an ε₂ under 2, or under 5 if that zero is sharp. The strongest peak of energy loss can lie far higher. Over 8 eV ε₁ often grazes zero, so the plasmon can be many eV wide, and another zero could have counted. Its energy hasn't been tested against measurement."], "values": {"unscreened_plasma_energy_of_free_electrons_eV": 4.44, "least_unscreened_plasma_energy_over_polarisations_eV": 3.76, "polarisation_of_plasmon_and_onset": "across c", "lowest_plasmon_eV": 10.71, "interband_onset_eV": null, "reflectance_percent": {"450 nm": 51, "550 nm": 59, "633 nm": 58, "650 nm": 58}, "permittivity_at_633_nm": {"ε1": -4.6, "ε2": 19}, "interband_ε2": {"0.5 eV": 37, "0.75 eV": 28, "1 eV": 30, "1.25 eV": 22, "1.5 eV": 19, "2 eV": 18, "3 eV": 9.1, "5 eV": 6.1}, "plasmonic_quality_−ε1/ε2_at_633_nm": 0.24, "colour_CIELAB": {"L*": 81, "a*": -3, "b*": 6, "C*": 7}, "sunlight_absorbed_by_an_opaque_piece_percent": 40, "daylight_through_a_10_nm_film_percent": 26, "width_of_hyperbolic_range_eV": 0.0, "absorption_of_a_small_sphere_in_water_um2_per_um3": {"400 to 700 nm": 21, "700 to 1350 nm": 6.3}, "mean_interband_ε2_from_800_to_2500_nm": 26}, "structure": {"cell": {"a": 4.815, "c": 10.961}, "sites": [["Ba", "2g", 0, 0.5, 0.2484], ["Au", "1a", 0, 0, 0], ["Au", "1b", 0.5, 0.5, 0], ["Au", "2g", 0, 0.5, 0.618], ["Zn", "1c", 0.5, 0.5, 0.5], ["Sn", "1d", 0, 0, 0.5], ["Sn", "2g", 0, 0.5, 0.8712]], "relaxed_in": "r²SCAN", "starting_structure": "a calculated one from the Alexandria database"}, "ground_state": {"method": "r²SCAN", "program": "dft", "energy_above_hull_meV_per_atom": 9, "magnetic_order": "none"}, "notes_on_the_results": {"notes": ["The free electrons' plasma energy is 4.44 eV (4.7 across c and 3.8 along c). The plasmon is given for light polarised across c, where the crystal conducts best. That polarisation's ε₁ first rises through zero at 1.55 eV, but with an ε₂ of 21 that is too damped to count as a plasmon. The lowest zero that is sharp, or has little loss, is the plasmon at 10.71 eV.", "For light polarised across c, the ε₂ of the transitions between bands is already over 1 at 0.3 eV, the lowest energy that is looked at, so no onset is given. A clear window, in which it stays under 1 just above the plasmon, is looked for only where the plasmon lies under 5 eV.", "At 633 nm, depending on the polarisation, it reflects 60% across c and 56% along c, a contrast of 4 points.", "The absorption of a small sphere of it in water has no strong, clear peak between 0.5 and 5 eV, but rises to 71 μm² per μm³ by 5 eV. The sphere's plasmon needs ε₁ near −3.5 and a small ε₂.", "From 2.77 eV to 3.14 eV, ε₁ is negative for one polarisation and positive for another, and that is the widest of several such stretches. But to count as hyperbolic it has to be larger in size than ε₂ in both, and no such range is 0.05 eV wide. Within that stretch it comes nearest at 3.00 eV, where ε is −5.0 + 9.4i across c and 0.70 + 8.7i along c."]}, "run_times": {"this_property": ["r²SCAN single point with independent-particle optics (10 atoms, 256 k-points, 128-point k-mesh for the optics, 158 bands, k·p interpolation between the k-points): 2.1 min on 4 vCPUs (AMD EPYC)."]}}